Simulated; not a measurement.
{"formula": "CsAgSb2Cl8", "space_group": "P-1", "property": "electric field gradients and quadrupole couplings", "method": {"name": "r²SCAN+rVV10", "program": "dft", "known_error": "In our tests on 74 crystals, 83 quadrupole couplings of various elements lay typically 10% from the measured ones, and within 25% four times in five, though small ones can be far off."}, "notes": ["The gradients are for atoms at rest. Vzz is the tensor's principal value of largest size. A coupling is the size of eQVzz/h, for the isotope's tabulated quadrupole moment Q (Stone, IAEA, INDC(NDS)-0833, 2021). A site's number counts its element's sites in the structure's order.", "Spin–orbit coupling is left out, which can move the gradients at and beside Sb. In our tests it moved some heavy elements' by next to nothing, and Bi's in Bi₂Se₃ by over half.", "The remaining notes are on the crystal's structure and ground state.", "r²SCAN+rVV10 puts Cu's and Ag's filled d levels too high, so such a compound's gap is typically 1 to 2 eV too narrow, and can close."], "caution": "The crystal's structure or ground state is in some doubt; see the notes after the results.", "values": {"sites": {"Cs": {"Vzz_1e21_V_per_m2": 1.04, "asymmetry": 0.76, "isotope": "133Cs", "quadrupole_coupling_size_MHz": 0.086, "highest_NQR_line_MHz": 0.017}, "Ag": {"Vzz_1e21_V_per_m2": -14.7, "asymmetry": 0.51}, "Sb": {"Vzz_1e21_V_per_m2": -21.8, "asymmetry": 0.41, "isotope": "121Sb", "quadrupole_coupling_size_MHz": 287, "highest_NQR_line_MHz": 83.4}, "Cl1": {"Vzz_1e21_V_per_m2": 15.1, "asymmetry": 0.19, "Vzz_axis": "towards a neighbouring Sb", "isotope": "35Cl", "quadrupole_coupling_size_MHz": 29.9, "highest_NQR_line_MHz": 15.0}, "Cl2": {"Vzz_1e21_V_per_m2": 19.4, "asymmetry": 0.04, "Vzz_axis": "towards a neighbouring Sb", "isotope": "35Cl", "quadrupole_coupling_size_MHz": 38.4, "highest_NQR_line_MHz": 19.2}, "Cl3": {"Vzz_1e21_V_per_m2": 21.3, "asymmetry": 0.09, "Vzz_axis": "towards a neighbouring Sb", "isotope": "35Cl", "quadrupole_coupling_size_MHz": 42.1, "highest_NQR_line_MHz": 21.1}, "Cl4": {"Vzz_1e21_V_per_m2": 10.6, "asymmetry": 0.31, "Vzz_axis": "at 19° to its shortest bond (to Ag)", "isotope": "35Cl", "quadrupole_coupling_size_MHz": 21.0, "highest_NQR_line_MHz": 10.6}}}, "structure": {"cell": {"a": 5.533, "b": 8.236, "c": 8.796, "alpha": 113.92, "beta": 85.81, "gamma": 107.31}, "sites": [["Cs", "1a", 0, 0, 0], ["Ag", "1f", 0.5, 0, 0.5], ["Sb", "2i", 0.2747, 0.496, 0.6864], ["Cl", "2i", 0.0983, 0.1895, 0.6955], ["Cl", "2i", 0.1452, 0.4637, 0.3036], ["Cl", "2i", 0.3455, 0.6548, 0.979], ["Cl", "2i", 0.4719, 0.862, 0.701]], "relaxed_in": "r²SCAN+rVV10", "starting_structure": "a calculated one from the Alexandria database"}, "ground_state": {"method": "r²SCAN+rVV10", "program": "dft", "energy_above_hull_meV_per_atom": 36, "magnetic_order": "none"}, "notes_on_the_results": {"notes": ["By Löwdin's projections, Cl1's p orbital along the axis of Vzz holds 1.60 electrons, and the two across it 1.91 each on average; Cl2's p orbital along the axis of Vzz holds 1.57 electrons, and the two across it 1.91 each on average; Cl3's p orbital along the axis of Vzz holds 1.52 electrons, and the two across it 1.91 each on average. These counts move charge from anions to cations, so they compare only between sites with like neighbours, and to about 0.03 electron. In our tests such counts followed large changes of a gradient, but not always those of about 10%.", "The remaining notes are on the crystal's structure and ground state.", "The crystal's relaxation moved far from the starting structure."]}, "run_times": {"this_property": ["r²SCAN+rVV10 single point with electric field gradients (12 atoms, 140 k-points): 20 s on 16 vCPUs (Intel Xeon).", "r²SCAN+rVV10 single point (12 atoms, 140 k-points): 18 s on 16 vCPUs (Intel Xeon).", "Together these used 10 vCPU-minutes."]}}